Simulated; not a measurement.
{"material": "amorphous SiO₂/largely crystalline HfO₂ with an oxide layer of 75% Sr and 25% Tc", "family": "dipole layers between amorphous silica and largely crystalline hafnia", "design": {"dopant": "Tc", "codopant": "Sr", "share": 75}, "added_cations_1e14_per_cm2": {"Sr": 5.44, "Tc": 1.81}, "method": "Learned potentials made this structure. NEP89 quenched the two films, and PET-MAD relaxed them, and then, with every mass set to 25 u, melted the middle of the stack at 5000 K, held it at 3200 K for 4.5 ps, cooled it to 1400 K in 9 ps and then to 100 K, and relaxed it. r²SCAN at 500 eV (PAW, Γ point, dipole correction) then relaxed it for up to 12 steps, towards 0.12 eV/Å. Atoms tagged 0 stayed where the potentials put them, and those tagged 2 moved as one body. The undoped stacks' and crystalline oxides' values were calculated beforehand in the DFT code, with the same PAW files. A threshold shift is the vacuum step of a blank, which is the same stack with a layer of HfO₂, less this stack's. In trials with Tc alone, no chain of bonds joined the silica to the hafnia in 8 of 11 cells. The shift of such a cell is that of two separate faces with the oxide between them, and not of a bonded gate stack.", "check_against_measurements": "This method missed its check: for six elements, differences between mean shifts were 0.32 V off, where 0.25 was allowed and predicting no change gives 0.44. That supports a large change's direction, and not its size. The other quantities are unchecked. Measured with Sr alone, in other stacks: the most negative of five caps of unknown dose (Kirsch et al., Applied Physics Letters, 2008), whose shifts were 0.25 to 0.6 V in size (Sivasubramani et al., VLSI Symposium 2007). No measured shift was compared for Tc.", "limits": "There is no silicon channel, gate metal or fixed charge, and the layer was put at the interface by hand. The potentials have no explicit long-range electrostatics. PET-MAD's energies favour large dipoles more than r²SCAN's do, so it probably exaggerates differences between layers. The slab's free faces can set its gap. The melt's height is fixed by an assumed volume for each oxide, which the added thickness mostly repeats.", "note": "This is one small glass. Its step scatters from glass to glass by 0.6 to 1.2 V, depending on the layer, so only the mean of many is a prediction. A state's shares are as the DFT code divides it among the atoms, and another division would give other shares.", "zero_of_the_shifts": "The blank only adds HfO₂ to HfO₂, which should shift nothing, yet its vacuum step lies 0.26 ± 0.05 V from that of the stack with no layer, for an unknown cause. So the zero of these shifts is unsure by about that much, and those from the blank were mostly more negative than the measured ones.", "threshold_shift_of_all_cells_V": {"mean": -0.883, "standard_error": 0.09, "cells": 110, "mean_from_the_stack_with_no_layer": -0.602}, "r2SCAN": {"vacuum_step_hafnia_less_silica_eV": 0.934, "slab_gap_eV": 0.283, "highest_filled_state_shares": {"Si": 0.0, "O": 0.94, "Hf": 0.06, "Sr": 0.0, "Tc": 0.0}, "lowest_empty_state_shares": {"Si": 0.01, "O": 0.45, "Hf": 0.02, "Sr": 0.01, "Tc": 0.52}, "threshold_shift_V": -1.331, "largest_force_left_eV_per_angstrom": 0.076, "dopants": {"Sr": {"effective_coordination_number": 5.81, "oxygen_bond_angstrom": 2.566, "share_of_its_oxygens_on_Si": 0.25, "share_of_its_oxygens_on_Hf": 0.68}, "Tc": {"effective_coordination_number": 4.52, "oxygen_bond_angstrom": 1.776, "share_of_its_oxygens_on_Si": 0.1, "share_of_its_oxygens_on_Hf": 0.6}}, "Si_O_Si_bridges": 45, "oxygens_on_one_Si": 6, "O_O_bonds": 0}, "structure_from_the_learned_potentials": {"cell_angstrom": [10.5, 10.5, 31.0], "elements": "Si O O Si Si Si Si O O Si Si O Si O O O O O O Si O O Si O O O O Si O Si O Si O O O O O O Si O O O Si O Si O Si Si O Si O Si Si O O Si O O O O O O O Si O Si O O O O O O O O O O Hf O O O O O O Hf Hf O Hf Hf Hf Hf O Hf O O Hf Hf Hf O O O O O O Hf Hf O O O O O O O Hf O O Hf O O O O O Hf O Hf O O O O O O O Hf O Hf O Hf Hf O O O Hf O Hf Hf O Sr O O O O O O O Sr O Tc O Sr Sr O O Sr Tc O Sr", "tags": "111001111100101010001101100110101000101010111000011100101001101101110101111211211211111112111211211121221121112122111221211122121221121121112211111111111111111111111", "positions_angstrom": [[0.219, 1.415, 12.806], [4.295, 4.723, 10.741], [4.016, 8.692, 12.304], [3.596, 3.694, 6.714], [5.059, 10.08, 8.534], [8.114, 4.866, 12.082], [2.727, 6.694, 14.202], [10.253, 10.357, 12.399], [7.637, 2.208, 15.388], [2.531, 8.225, 11.824], [6.963, 6.134, 8.302], [6.933, 4.547, 8.592], [0.345, 9.618, 11.091], [4.485, 0.013, 5.324], [3.382, 5.6, 13.194], [4.47, 0.942, 7.838], [0.567, 2.136, 11.342], [0.477, 1.61, 7.981], [4.698, 9.013, 7.386], [1.615, 8.083, 7.173], [2.758, 6.86, 10.965], [10.264, 5.993, 9.436], [4.222, 6.594, 6.667], [3.963, 7.359, 15.012], [7.994, 3.787, 10.86], [10.227, 4.294, 7.324], [6.672, 10.283, 8.701], [5.123, 9.664, 11.604], [1.824, 4.417, 11.618], [5.058, 1.201, 6.321], [9.283, 1.931, 13.421], [3.952, 9.093, 5.923], [10.131, 10.316, 9.826], [4.401, 7.62, 5.386], [2.312, 8.982, 5.964], [0.42, 6.954, 7.101], [1.941, 7.833, 13.326], [8.428, 6.353, 7.599], [4.311, 3.365, 9.805], [5.656, 6.439, 7.41], [1.984, 9.654, 11.203], [4.059, 3.789, 8.262], [1.671, 3.107, 10.682], [3.143, 2.414, 10.444], [7.214, 3.266, 9.528], [4.502, 2.638, 5.87], [7.608, 0.792, 7.802], [0.862, 3.185, 7.798], [8.03, 2.126, 8.673], [7.079, 7.394, 11.002], [0.478, 4.545, 18.132], [9.883, 6.751, 10.798], [9.959, 5.845, 7.84], [2.048, 3.235, 6.698], [8.608, 7.714, 10.64], [10.395, 0.1, 8.235], [6.486, 7.006, 9.573], [1.39, 3.783, 9.225], [3.802, 5.15, 6.066], [4.587, 9.84, 10.055], [5.342, 0.358, 12.624], [8.996, 0.065, 7.373], [6.144, 0.101, 18.635], [3.104, 5.402, 11.6], [0.916, 9.347, 7.974], [8.687, 3.054, 14.492], [5.764, 2.666, 9.956], [6.489, 8.753, 11.6], [6.688, 1.162, 6.486], [0.398, 7.953, 11.208], [2.917, 7.122, 7.582], [7.014, 6.079, 11.971], [3.611, 7.592, 22.078], [0.728, 7.994, 17.02], [1.199, 1.612, 18.837], [6.817, 0.366, 25.676], [2.717, 1.437, 20.149], [0.546, 0.016, 15.925], [8.747, 6.143, 24.036], [1.616, 3.607, 20.903], [1.849, 6.206, 15.456], [10.011, 4.102, 23.295], [3.156, 5.261, 17.758], [9.704, 7.892, 19.866], [1.793, 5.162, 19.405], [9.569, 5.631, 11.935], [7.2, 1.291, 17.331], [5.262, 6.516, 21.107], [0.205, 2.507, 22.305], [5.344, 5.943, 24.546], [9.167, 7.654, 21.854], [5.759, 2.377, 22.624], [8.988, 1.784, 18.176], [3.657, 9.534, 24.504], [6.851, 10.124, 20.704], [10.425, 6.062, 22.687], [7.683, 7.721, 23.33], [3.072, 10.205, 19.13], [4.864, 7.934, 19.724], [3.83, 5.088, 20.666], [6.729, 4.944, 25.52], [3.973, 2.258, 18.762], [0.449, 7.644, 23.8], [5.577, 9.985, 24.486], [2.951, 8.654, 20.4], [6.452, 8.484, 21.821], [7.491, 2.809, 23.586], [6.287, 6.209, 22.816], [6.329, 5.653, 19.484], [3.978, 2.553, 21.454], [2.069, 2.606, 23.421], [0.908, 8.694, 20.962], [2.821, 0.678, 23.248], [6.142, 8.014, 24.656], [7.376, 6.652, 16.442], [6.82, 7.211, 18.414], [3.497, 10.417, 21.551], [6.462, 0.398, 22.868], [4.703, 4.23, 23.522], [8.91, 10.222, 20.994], [3.59, 6.674, 25.048], [3.002, 4.156, 22.466], [5.131, 7.259, 17.11], [4.175, 0.303, 17.465], [8.625, 9.4, 23.947], [9.969, 0.934, 23.391], [9.801, 3.775, 15.353], [8.982, 2.53, 25.625], [6.333, 4.0, 21.409], [1.918, 5.769, 23.013], [4.537, 1.42, 24.072], [10.03, 0.922, 19.621], [9.469, 8.329, 15.242], [8.259, 1.059, 24.506], [0.137, 5.992, 20.584], [10.284, 9.493, 22.64], [8.383, 4.186, 24.721], [9.469, 2.502, 20.776], [1.065, 0.862, 21.363], [7.693, 8.564, 19.544], [2.54, 7.802, 23.804], [1.536, 9.733, 23.552], [5.403, 3.39, 19.829], [2.865, 7.234, 17.082], [5.697, 0.577, 16.092], [3.262, 0.05, 14.302], [2.187, 7.239, 19.068], [5.647, 5.286, 14.891], [3.207, 1.571, 16.274], [6.467, 8.107, 14.377], [6.225, 1.627, 20.688], [10.036, 9.522, 18.536], [8.848, 6.611, 18.532], [4.51, 3.583, 16.52], [1.431, 1.507, 13.8], [10.056, 9.302, 16.557], [8.401, 10.076, 16.671], [0.933, 2.493, 16.609], [7.282, 0.046, 14.096], [3.302, 9.202, 16.687], [6.475, 3.092, 18.102], [8.745, 4.2, 19.282], [5.862, 6.896, 15.411], [7.949, 4.16, 13.507], [9.924, 5.962, 16.241]]}, "structure_after_r2SCAN": {"cell_angstrom": [10.5, 10.5, 31.0], "elements": "Si O O Si Si Si Si O O Si Si O Si O O O O O O Si O O Si O O O O Si O Si O Si O O O O O O Si O O O Si O Si O Si Si O Si O Si Si O O Si O O O O O O O Si O Si O O O O O O O O O O Hf O O O O O O Hf Hf O Hf Hf Hf Hf O Hf O O Hf Hf Hf O O O O O O Hf Hf O O O O O O O Hf O O Hf O O O O O Hf O Hf O O O O O O O Hf O Hf O Hf Hf O O O Hf O Hf Hf O Sr O O O O O O O Sr O Tc O Sr Sr O O Sr Tc O Sr", "tags": "111001111100101010001101100110101000101010111000011100101001101101110101111211211211111112111211211121221121112122111221211122121221121121112211111111111111111111111", "positions_angstrom": [[0.395, 1.507, 12.799], [4.413, 4.824, 10.661], [4.142, 8.96, 12.389], [3.596, 3.694, 6.714], [5.059, 10.08, 8.534], [8.219, 4.91, 12.037], [3.078, 6.804, 14.182], [10.398, 10.456, 12.399], [7.938, 2.502, 15.443], [2.731, 8.369, 11.858], [6.963, 6.134, 8.302], [6.933, 4.547, 8.592], [0.432, 9.656, 11.098], [4.485, 0.013, 5.324], [3.656, 5.708, 13.127], [4.47, 0.942, 7.838], [0.632, 2.283, 11.354], [0.477, 1.61, 7.981], [4.698, 9.013, 7.386], [1.615, 8.083, 7.173], [2.992, 7.037, 10.959], [10.314, 6.029, 9.414], [4.222, 6.594, 6.667], [4.349, 7.53, 14.909], [8.06, 3.807, 10.837], [10.227, 4.294, 7.324], [6.672, 10.283, 8.701], [5.286, 9.806, 11.588], [1.948, 4.608, 11.557], [5.058, 1.201, 6.321], [9.501, 2.031, 13.482], [3.952, 9.093, 5.923], [10.181, 10.344, 9.839], [4.401, 7.62, 5.386], [2.312, 8.982, 5.964], [0.42, 6.954, 7.101], [2.168, 7.884, 13.334], [8.428, 6.353, 7.599], [4.372, 3.423, 9.806], [5.656, 6.439, 7.41], [2.066, 9.699, 11.169], [4.059, 3.789, 8.262], [1.743, 3.239, 10.706], [3.203, 2.523, 10.5], [7.244, 3.278, 9.534], [4.502, 2.638, 5.87], [7.608, 0.792, 7.802], [0.862, 3.185, 7.798], [8.03, 2.126, 8.673], [7.144, 7.421, 10.966], [0.957, 4.797, 18.076], [9.952, 6.81, 10.77], [9.959, 5.845, 7.84], [2.048, 3.235, 6.698], [8.662, 7.746, 10.577], [10.395, 0.1, 8.235], [6.514, 7.026, 9.556], [1.39, 3.783, 9.225], [3.802, 5.15, 6.066], [4.623, 9.886, 10.068], [5.635, 0.524, 12.531], [8.996, 0.065, 7.373], [6.64, 0.323, 18.592], [3.272, 5.542, 11.553], [0.916, 9.347, 7.974], [8.986, 3.254, 14.485], [5.798, 2.679, 9.963], [6.547, 8.772, 11.54], [6.688, 1.162, 6.486], [0.444, 8.001, 11.225], [2.917, 7.122, 7.582], [7.103, 6.106, 11.929], [4.136, 7.886, 21.991], [1.244, 8.199, 16.948], [1.7, 1.87, 18.747], [7.36, 0.64, 25.603], [3.225, 1.728, 20.069], [1.078, 0.136, 15.838], [9.29, 6.416, 23.963], [2.168, 3.865, 20.817], [2.288, 6.291, 15.47], [10.554, 4.376, 23.222], [3.672, 5.518, 17.733], [10.197, 8.156, 19.798], [2.271, 5.401, 19.355], [9.661, 5.675, 11.884], [7.663, 1.575, 17.348], [5.786, 6.854, 21.066], [0.75, 2.779, 22.266], [5.887, 6.216, 24.473], [9.695, 7.926, 21.785], [6.31, 2.651, 22.553], [9.448, 2.051, 18.166], [4.2, 9.808, 24.431], [7.355, 10.411, 20.673], [10.957, 6.339, 22.632], [8.226, 7.994, 23.257], [3.532, 10.471, 19.053], [5.394, 8.244, 19.615], [4.387, 5.367, 20.618], [7.272, 5.218, 25.447], [4.489, 2.493, 18.67], [0.992, 7.917, 23.727], [6.12, 10.259, 24.413], [3.445, 8.946, 20.328], [6.94, 8.754, 21.768], [8.034, 3.083, 23.514], [6.832, 6.474, 22.737], [6.856, 6.011, 19.438], [4.51, 2.833, 21.381], [2.612, 2.879, 23.348], [1.408, 8.984, 20.861], [3.364, 0.951, 23.176], [6.685, 8.287, 24.583], [7.738, 6.859, 16.33], [7.253, 7.57, 18.374], [4.025, 10.694, 21.461], [7.005, 0.672, 22.796], [5.246, 4.503, 23.45], [9.432, 10.501, 20.929], [4.133, 6.948, 24.975], [3.549, 4.435, 22.411], [5.552, 7.562, 17.015], [4.628, 0.544, 17.397], [9.168, 9.674, 23.874], [10.512, 1.208, 23.318], [10.158, 3.998, 15.232], [9.524, 2.803, 25.552], [6.924, 4.255, 21.298], [2.46, 6.042, 22.941], [5.08, 1.694, 24.0], [10.545, 1.217, 19.591], [9.858, 8.466, 15.298], [8.802, 1.332, 24.434], [0.625, 6.259, 20.499], [10.823, 9.77, 22.583], [8.926, 4.459, 24.648], [10.024, 2.796, 20.722], [1.597, 1.144, 21.288], [8.201, 8.841, 19.512], [3.083, 8.075, 23.731], [2.078, 10.006, 23.479], [5.87, 3.694, 19.794], [3.269, 7.468, 17.054], [6.166, 0.766, 16.079], [3.488, 0.227, 14.328], [2.688, 7.494, 19.028], [6.025, 5.541, 14.756], [3.642, 1.801, 16.189], [6.835, 8.268, 14.255], [6.722, 1.888, 20.619], [10.538, 9.781, 18.453], [9.305, 6.937, 18.397], [4.959, 3.801, 16.482], [1.667, 1.626, 13.707], [10.51, 9.508, 16.529], [8.951, 10.459, 16.557], [1.315, 2.68, 16.523], [7.539, 0.322, 14.103], [3.756, 9.429, 16.61], [6.951, 3.4, 18.065], [9.172, 4.508, 19.315], [6.261, 7.11, 15.365], [8.134, 4.233, 13.473], [10.405, 6.154, 16.233]]}, "run_times": ["melt and quench of 2 cells with the learned potential PET-MAD, 64 runs (165 atoms): 2,570 to 5,866 s each on 4 vCPUs (AMD EPYC, Intel Xeon).", "r²SCAN relaxation, 127 runs (165 atoms): 171 to 1,228 s each on 16 vCPUs (AMD EPYC, Intel Xeon).", "HSE06 single point, 4 runs (165 atoms): 699 to 2,235 s each on 16 vCPUs (AMD EPYC, Intel Xeon)."]}